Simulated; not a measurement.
{"formula": "SiC", "space_group": "P6_3mc", "property": "point defect", "of": {"defect": "Ga on C's site", "site": ["C", "2b", "1/3", "2/3", 0.4381]}, "method": {"name": "HSE06 supercell at one k-point, with the atoms relaxed from where r²SCAN left them after a search in PBEsol, and corrected for its size, with r²SCAN's changes of energy in a larger supercell of 184 atoms", "program": "VASP 6.6.1, with our DFT code for the band gap and the permittivities, and pydefect 0.10.1 for the correction", "known_error": "This sort of defect wasn't checked systematically, but donors' levels deeper than 0.1 eV were 0.3 eV from measured ones on average, and anion vacancies' 0.5 eV; those tests had no larger supercell and no relaxation in the hybrid. This method failed a later check on impurities of many sorts, though it would have passed without the cases in Ge. It missed 11 of 52 measured levels, and we allowed at most a fifth. With each missed one put at a band edge, it was off by 17% of the gap on average, and a guess of mid-gap by 24%. That leaves out 54 more, which it hadn't settled or hadn't been run for. Of the 33 in hosts other than Ge it missed 2, and was off by 9%, against that guess's 24%."}, "notes": ["Each charge's spin was chosen at a k-point that splits degenerate levels, and in PBEsol unless another came close there, so a higher one may be the true one. Only the nearest neighbours are listed, so longer bonds may be left out. An element's sites are numbered in the order in which the structure lists them.", "The remaining notes are on the crystal's structure and ground state.", "A crystal with this formula and space group has been made, but this one began from another, predicted structure, and needn't have the same arrangement of atoms.", "The gap in r²SCAN is typically 20 to 30% too narrow, by our tests."], "caution": "Some of these results are doubtful; see the notes after them.", "values": {"host_band_gap_eV": 3.14, "stable_charges": [2, 1, 0, -1], "transition_levels": [{"charges": "+2/+1", "above_valence_band_eV": 0.6, "below_conduction_band_eV": 2.54}, {"charges": "+1/0", "above_valence_band_eV": 1.21, "below_conduction_band_eV": 1.93}, {"charges": "0/-1", "above_valence_band_eV": 1.67, "below_conduction_band_eV": 1.47}], "capture_of_a_carrier": {"charge_before": -1, "captures": "hole", "zero_phonon_line_eV": 1.67, "relaxation_energy_eV": 0.36, "mean_phonon_energy_meV": 83, "huang_rhys_factor": 4.3, "classical_barrier_to_nonradiative_capture_eV": 1.21, "emission_peak_if_radiative_eV": 1.31, "emission_width_at_300_K_eV": 0.42}}, "measured": ["Measured on SiC (4H, P63mc): defect level above the valence band 0.3 eV (for Ga, acceptor).", "Measured on SiC (4H, P63mc): defect level above the valence band 267 meV (for Ga, acceptor, cubic site, photoluminescence).", "Measured on SiC (4H, P63mc): defect level above the valence band 290 meV (for Ga, shallow acceptor).", "Measured on SiC (4H, P63mc): defect level above the valence band 290 meV (for Ga, acceptor, Hall effect)."], "structure": {"cell": {"a": 3.078, "c": 10.076}, "sites": [["Si", "2a", 0, 0, 0], ["Si", "2b", "1/3", "2/3", 0.2501], ["C", "2a", 0, 0, 0.1874], ["C", "2b", "1/3", "2/3", 0.4381]], "relaxed_in": "r²SCAN", "starting_structure": "a calculated one from the Alexandria database"}, "ground_state": {"method": "r²SCAN", "program": "our DFT code", "energy_above_hull_meV_per_atom": 0, "magnetic_order": "none"}, "notes_on_the_results": {"notes": ["Charges from +3 to −1 were calculated, in a supercell of 96 atoms whose images lie 10.1 Å apart. There, at one mean-value k-point, away from Γ, VASP relaxed 46 defect structures with PBEsol, and then, with r²SCAN, the best at each charge that the defect held. A relaxation stops, often at its first step in the second functional, once it is predicted to gain under 4 meV more in the first or 8 meV in the second, and that gain is counted. One that runs out of steps may have up to 50 meV left. The size correction (after Kumagai and Oba) uses a static permittivity of 9.8 to 10.4 by axis. Each of two sites of C had its own search through the charges. The numbers here are for the site C2, on which the defect costs least in r²SCAN, to within 0.05 eV, at a charge of 0.", "VASP then relaxed the perfect cell and six of the defect's structures in HSE06, on the same lattice. The perfect cell's atoms hardly moved. The valence-band top is the perfect cell's highest level, moved by r²SCAN's step from its k-point to the true top, and the gap of 3.1 eV is HSE06's by our DFT code.", "With r²SCAN, VASP also relaxed the states that are stable or nearly so in a larger supercell, of 184 atoms whose images lie 13.0 Å apart, and corrected them likewise. That changed their energies by −0.09 eV at +3, −0.09 eV at +2, −0.06 eV at +1, +0.03 eV at 0 and −0.03 eV at −1. HSE06 wasn't run in that cell, and its energies at those charges are given the same changes.", "As the Fermi level rises through the gap, the defect's charge goes from +2 to +1, then 0, then −1. (+2/+1) lies 0.60 eV above the valence-band top and 2.54 eV below the conduction-band bottom. (+1/0) lies 1.21 eV above the valence-band top and 1.93 eV below the conduction-band bottom. (0/−1) lies 1.67 eV above the valence-band top and 1.47 eV below the conduction-band bottom.", "Counting from the valence-band top, the study from r²SCAN's energies, in the same gap, has (+3/+2) at 0.13 eV; (+2/+1) at 0.73 eV; (+1/0) at 1.32 eV; (0/−1) at 1.81 eV.", "At a charge of −1, it has 4 Si at 2.15 Å, where C had 4 Si at 1.89 Å. At a charge of 0, with one unpaired electron and 49% of the atoms' spin on one Ga and one Si, it has 4 Si at 2.16 to 2.22 Å, where C had 4 Si at 1.89 Å. At a charge of +1, with two unpaired electrons and 36% of the atoms' spin on one Ga, it has 4 Si at 2.17 to 2.26 Å, where C had 4 Si at 1.89 Å. At a charge of +2, with three unpaired electrons and 37% of the atoms' spin on one Ga, it has 4 Si at 2.26 Å, where C had 4 Si at 1.89 Å.", "The defect's own relaxation in HSE06 gained 0.06 eV at +3, 0.01 eV at +2, 0.01 eV at +1, 0.01 eV at 0 and 0.00 eV at −1.", "At a charge of −1 the defect can capture a hole from the valence-band top, which frees 1.67 eV. The atoms then move, by 1.0 amu^½ Å in mass-weighted distance, and give 0.36 eV to phonons, so the emission peaks at 1.31 eV. Of that relaxation, 0.10 eV is the correction for the cell's size, mostly for the ions' polarisation beyond it. The motion and its forces are only those within the cell. By the forces that set off that motion, the phonons' mean energy is 83 meV, and so the Huang–Rhys factor is 4.3. That makes the band 0.40 eV wide at half its height in the cold, and 0.42 eV at 300 K. The two states' parabolas cross 1.2 eV up, which is the classical barrier to capture without light. Any error in HSE06's gap passes into these energies. Stiff modes rule the phonons' mean energy, so the Huang–Rhys factor is a lower bound. In our one test, HSE06 put the emission of C in GaN 0.6 eV too low.", "The levels on the other site are only for information, and are from r²SCAN's energies in the first supercell, counted from HSE06's valence-band top. On C1 it costs 0.03 eV more in mid-gap, and has (+3/+2) at 0.15 eV; (+2/+1) at 0.74 eV; (+1/0) at 1.26 eV; (0/−1) at 1.84 eV.", "In r²SCAN another spin lay about as low at a charge of +2 and +1. The hybrid wasn't run with that spin, so such a charge may be more stable than it seems here.", "HSE06 often makes so wide a gap too narrow, by a few tenths of an eV or, in the widest, by over 2 eV, so levels may lie further from one edge or both than is given, and one just inside the true gap may be missed.", "The functionals r²SCAN and HSE06 agree that this defect can turn positive (a donor level) or negative (an acceptor level), but not on its charges: in r²SCAN it is stable at a charge of +3, +2, +1, 0 and −1; in HSE06 at +2, +1, 0 and −1. A level counts here however deep it is, and needn't dope the crystal. Further charges may be stable in r²SCAN. Of the levels that can be compared, (0/−1) differs most: r²SCAN and HSE06 put it 58% and 53% of the way up their gaps, and differ by 5% of the gap. These results aren't independent: the hybrid starts from r²SCAN's structures and spins and tries no other charge, and r²SCAN takes HSE06's band edges. The defect wasn't calculated in DD-RSH-CAM.", "Across a series of dopants on C's site in this crystal, r²SCAN, HSE06 and DD-RSH-CAM mostly agree on the trend of the levels that all three give as values. Among 26 dopants, 612 pairs of those levels have the same charges and lie at least 5% of the gap apart in some functional, and all three put 551 of these pairs in the same order. That leaves out any level that one of them doesn't settle, on which they may agree less. On whether a dopant can turn positive, negative, both or neither anywhere in the gap, they agree for 20 of the 24 whose stable charges all three give."]}, "run_times": {"this_property": ["Our DFT code, r²SCAN single point (8 atoms, 192 k-points): 10 s on 4 vCPUs (Intel Xeon).", "Our DFT code, HSE06 single point with band energies (8 atoms, 192 k-points, bands at 2 k-points): 10 s on 16 vCPUs (Intel Xeon).", "Our DFT code, r²SCAN single point with band energies (8 atoms, 300 k-points, bands at 4 k-points): 7 s on 4 vCPUs (Intel Xeon).", "Our DFT code, r²SCAN DFPT Γ-point phonons, permittivity and Born charges with their ground state (8 atoms, 192 k-points, further k-points of its own for the field's response): 13 s on 16 vCPUs (Intel Xeon).", "pydefect, finite-size charge corrections, 75 runs: 2 to 7 s each on 4 vCPUs (AMD EPYC), summing to 3.6 min.", "Its runs, timed or not, include those on the perfect crystal, and the semilocal search for the defect's structures."]}}